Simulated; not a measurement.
{"material": "amorphous In₀.₈Mg₀.₂O₁.₄ on monolayer WSe₂", "family": "amorphous insulators on monolayer channels", "design": {"channel": "WSe2", "host": "In", "guest": "Mg", "share": 0.2, "nitrogen": 0}, "what": "one periodic stack of amorphous In₀.₈Mg₀.₂O₁.₄ and monolayer WSe₂, with two interfaces", "formula": "In48Mg12W12H8O88Se24", "method": "A stack is periodic, with one perfect trigonal prismatic sheet of 12 formula units between the two faces of a film of the insulator. The film was melted and quenched alone by the learned potential PET-MAD, with every mass set to 25 u, and four hydrogens on each face, which extra anions balance (two H₂O in an oxide). Restraints kept it within 21 Å, the anions apart, and each hydrogen on an anion near its face. That potential, with D3's dispersion, laid the sheet on the film and set the stack's height. Then r²SCAN+rVV10 relaxed its atoms for up to about eight steps at Γ, and r²SCAN at one other k-point lined up the sheet and the film's middle by the potentials at their atoms. The insulator's edges are medians over 6 cells of the glass alone, which PET-MAD quenched and r²SCAN relaxed. They are from PBE0 with 1/ε∞ of exact exchange, in one snapshot of PET-MAD's zero-point and 300 K vibrations. The sheet is cut from the 2H crystal, as r²SCAN+rVV10 relaxes that. Its edges are the free sheet's in HSE06, each moved as spin–orbit coupling moves r²SCAN's. The code is our DFT code, but for the crystal, the spin–orbit shifts and the glass's ε∞, which are VASP's.", "check_against_measurements": {"summary": "This method failed its check, against 20 barriers for holes by photoemission on MoS₂ and WS₂ of one or more layers. A change of insulator was 1.31 eV off (root mean square), where 0.5 was allowed and predicting no change gives 1.28. The values were 1.0 eV off, and the worst, one each of TiO₂ and ZnO, 2.5 eV. Three changes of channel on silica were 0.95 eV off, against 0.57. Six conduction edges by internal photoemission were from 0.4 eV too low to 1.4 eV too high. These figures are from before hydrogen was tethered to the anions in the melt. The channel's gap, which the barrier for electrons subtracts, is unchecked, as are the density, the permittivity and the bonds.", "properties": {}}, "caveats": ["The barriers rest on the dipoles of the film's faces, which the potential and the assumed amount of hydrogen set, and the standard errors leave that out. The potential feels no long-range field, and nothing keeps a film unpolarised. So a stack's barriers are for the film's middle, between faces whose own can differ by 2 eV. An insulator that is grown on a sheet may meet it quite differently, and its screening of the sheet's gap isn't included.", "A stack has a gap if r²SCAN gives it over 0.3 eV at its one k-point. The others are averaged in, and the mean is unsound if they are the majority.", "By our own rule, a cell is partly crystallised if its cations' strongest Bragg peak is over half a perfect crystal's. Glassy ones have 0.15 to 0.4 of it, and some lie between.", "The hybrid's gaps of these glasses can miss those of real films by about 2 eV either way. Silica's is 9.9 eV against a measured 8.9 (Afanas'ev and Stesmans, 2000).", "The quick quench leaves defects in some films, such as molecules of water, or silicon with under four anions."], "this_stack": {"electron_barrier_ev": -1.082, "hole_barrier_ev": 2.15, "r2scan_gap_at_one_k_point_ev": 1.285}, "mean_of_all_stacks": {"electron_barrier_ev": -1.091, "hole_barrier_ev": 2.159, "percent_with_a_gap": 100.0}, "partly_crystallised": false, "strongest_bragg_peak_of_the_cations": 0.217, "closest_pair_across_without_hydrogen": {"atoms": "Se–O", "angstrom": 2.85}, "hydrogens_on_no_anion": 0, "oxygens_with_two_or_more_hydrogens": 0, "quench_ps": 15.0, "structure_from_learned_potential": {"lattice_angstrom": [[11.424, 0.0, 0.0], [-5.712, 9.894, 0.0], [0.0, 0.0, 26.85]], "sites_fractional": [["W", 0.1457, 0.6283, 0.0594], ["Se", 0.8139, 0.2973, 0.9978], ["Se", 0.8127, 0.295, 0.1222], ["W", 0.3144, 0.964, 0.0592], ["Se", 0.9766, 0.6272, 0.9987], ["Se", 0.9798, 0.6294, 0.1217], ["W", 0.1451, 0.1283, 0.0612], ["Se", 0.8122, 0.7946, 0.9984], ["Se", 0.8151, 0.7975, 0.1224], ["W", 0.3135, 0.4647, 0.0612], ["Se", 0.9807, 0.1295, 0.9982], ["Se", 0.9781, 0.1288, 0.1223], ["W", 0.4809, 0.7961, 0.0595], ["Se", 0.147, 0.462, 0.9982], ["Se", 0.1452, 0.4634, 0.1224], ["W", 0.4814, 0.296, 0.0617], ["Se", 0.1463, 0.9639, 0.998], ["Se", 0.1479, 0.9617, 0.1216], ["W", 0.6464, 0.6291, 0.0611], ["Se", 0.3132, 0.2962, 0.0007], ["Se", 0.3135, 0.296, 0.1227], ["W", 0.8133, 0.9629, 0.06], ["Se", 0.4803, 0.6282, 0.9987], ["Se", 0.4807, 0.6316, 0.1229], ["W", 0.6477, 0.1293, 0.0595], ["Se", 0.3135, 0.7958, 0.9974], ["Se", 0.3126, 0.7958, 0.1201], ["W", 0.8112, 0.4612, 0.0606], ["Se", 0.4812, 0.1319, 0.9978], ["Se", 0.4817, 0.1276, 0.1215], ["W", 0.9802, 0.7966, 0.06], ["Se", 0.6445, 0.4618, 0.9996], ["Se", 0.6475, 0.4634, 0.1236], ["W", 0.9796, 0.2957, 0.0602], ["Se", 0.6474, 0.9625, 0.9975], ["Se", 0.6463, 0.9625, 0.1218], ["O", 0.1058, 0.7661, 0.7485], ["O", 0.8337, 0.3271, 0.5017], ["In", 0.1983, 0.022, 0.3482], ["In", 0.3348, 0.2446, 0.2355], ["O", 0.4458, 0.3281, 0.7895], ["O", 0.1973, 0.9061, 0.4112], ["In", 0.5049, 0.0413, 0.2715], ["In", 0.2894, 0.5559, 0.6044], ["In", 0.1003, 0.3264, 0.7636], ["In", 0.7142, 0.6971, 0.7881], ["In", 0.0081, 0.2076, 0.6544], ["O", 0.7294, 0.8106, 0.529], ["O", 0.8037, 0.4075, 0.2433], ["In", 0.7591, 0.6503, 0.5664], ["O", 0.1877, 0.6066, 0.303], ["O", 0.9237, 0.0224, 0.6214], ["O", 0.884, 0.6933, 0.812], ["O", 0.9713, 0.3326, 0.297], ["O", 0.597, 0.9953, 0.5212], ["Mg", 0.6917, 0.7063, 0.4659], ["O", 0.3981, 0.5756, 0.6745], ["In", 0.0152, 0.7337, 0.4049], ["O", 0.3203, 0.5252, 0.774], ["In", 0.4474, 0.0236, 0.5534], ["O", 0.5484, 0.0584, 0.4219], ["O", 0.2405, 0.312, 0.4744], ["O", 0.0513, 0.0558, 0.4148], ["In", 0.7198, 0.5299, 0.6724], ["Mg", 0.6447, 0.386, 0.2825], ["In", 0.732, 0.0965, 0.4625], ["O", 0.2321, 0.8398, 0.5871], ["O", 0.1989, 0.2818, 0.7026], ["In", 0.0354, 0.8922, 0.7797], ["O", 0.1297, 0.9443, 0.6564], ["O", 0.3854, 0.5002, 0.55], ["O", 0.7137, 0.6979, 0.6371], ["O", 0.4647, 0.7597, 0.5986], ["In", 0.9846, 0.5275, 0.2886], ["O", 0.5026, 0.6622, 0.4567], ["O", 0.2533, 0.1977, 0.3078], ["O", 0.4854, 0.3115, 0.6853], ["O", 0.6256, 0.558, 0.7328], ["In", 0.524, 0.9805, 0.6795], ["O", 0.0248, 0.7011, 0.2466], ["O", 0.7105, 0.3791, 0.4279], ["O", 0.6545, 0.9115, 0.689], ["O", 0.714, 0.77, 0.2421], ["In", 0.0728, 0.22, 0.2975], ["O", 0.9552, 0.8212, 0.5737], ["O", 0.0657, 0.4809, 0.7385], ["In", 0.2171, 0.0762, 0.4613], ["In", 0.9557, 0.5693, 0.7721], ["O", 0.7187, 0.9155, 0.4285], ["Mg", 0.3371, 0.7874, 0.3125], ["In", 0.7966, 0.9837, 0.7471], ["O", 0.0582, 0.9589, 0.2359], ["O", 0.1259, 0.0703, 0.5291], ["Mg", 0.2696, 0.6136, 0.715], ["O", 0.8665, 0.231, 0.4064], ["In", 0.9735, 0.3284, 0.5514], ["O", 0.3552, 0.8387, 0.2356], ["O", 0.8229, 0.7197, 0.4165], ["O", 0.1435, 0.5254, 0.5432], ["O", 0.3449, 0.1797, 0.4014], ["Mg", 0.5693, 0.7384, 0.6523], ["In", 0.917, 0.8495, 0.6528], ["O", 0.6879, 0.5551, 0.5012], ["O", 0.5435, 0.5805, 0.8372], ["O", 0.4214, 0.5524, 0.3435], ["O", 0.2349, 0.0574, 0.7487], ["In", 0.916, 0.9845, 0.5438], ["O", 0.6901, 0.4492, 0.6009], ["Mg", 0.1609, 0.9673, 0.5808], ["O", 0.9352, 0.5444, 0.3676], ["In", 0.5444, 0.2218, 0.3903], ["In", 0.5785, 0.604, 0.2889], ["In", 0.9513, 0.4593, 0.6688], ["O", 0.7027, 0.0771, 0.2479], ["O", 0.924, 0.1499, 0.5039], ["In", 0.8663, 0.9138, 0.3794], ["In", 0.3143, 0.9217, 0.7714], ["In", 0.2682, 0.284, 0.551], ["O", 0.384, 0.0955, 0.2248], ["O", 0.1633, 0.2689, 0.8255], ["O", 0.2009, 0.965, 0.8358], ["O", 0.757, 0.5848, 0.3008], ["O", 0.9219, 0.183, 0.7266], ["In", 0.1538, 0.7117, 0.5254], ["In", 0.4598, 0.7112, 0.8214], ["O", 0.9978, 0.8564, 0.3395], ["O", 0.5039, 0.228, 0.5358], ["O", 0.2925, 0.9612, 0.5002], ["In", 0.5895, 0.4329, 0.862], ["In", 0.0564, 0.2413, 0.4328], ["O", 0.9389, 0.6404, 0.6624], ["O", 0.6873, 0.7768, 0.3392], ["In", 0.5332, 0.7898, 0.5264], ["O", 0.1592, 0.5889, 0.651], ["O", 0.3402, 0.7987, 0.8214], ["In", 0.7977, 0.1867, 0.3311], ["In", 0.1993, 0.8958, 0.2381], ["O", 0.1058, 0.7651, 0.8998], ["O", 0.6521, 0.8391, 0.7958], ["Mg", 0.7037, 0.9116, 0.2815], ["In", 0.5398, 0.7715, 0.3845], ["In", 0.2708, 0.1647, 0.819], ["Mg", 0.9167, 0.6338, 0.8788], ["O", 0.3039, 0.9433, 0.3101], ["In", 0.2213, 0.5246, 0.3641], ["O", 0.5052, 0.0922, 0.6258], ["O", 0.9896, 0.5264, 0.8441], ["In", 0.5833, 0.2812, 0.7503], ["O", 0.7878, 0.4245, 0.7241], ["O", 0.5116, 0.076, 0.7462], ["In", 0.415, 0.4427, 0.7248], ["In", 0.1609, 0.7758, 0.6624], ["O", 0.6295, 0.2135, 0.3186], ["O", 0.3818, 0.3119, 0.8841], ["O", 0.5106, 0.4208, 0.2466], ["In", 0.3631, 0.8886, 0.4388], ["O", 0.8785, 0.0532, 0.3191], ["Mg", 0.5174, 0.27, 0.6103], ["O", 0.1232, 0.462, 0.435], ["In", 0.2696, 0.1466, 0.6795], ["O", 0.3186, 0.5863, 0.879], ["O", 0.133, 0.2063, 0.223], ["In", 0.296, 0.5284, 0.4832], ["O", 0.3437, 0.743, 0.3856], ["O", 0.3102, 0.1756, 0.604], ["O", 0.6612, 0.3168, 0.825], ["O", 0.7451, 0.5341, 0.9073], ["O", 0.1693, 0.3205, 0.3646], ["O", 0.3387, 0.8177, 0.7056], ["O", 0.0111, 0.6331, 0.4702], ["O", 0.133, 0.3179, 0.5946], ["Mg", 0.3295, 0.4406, 0.8447], ["O", 0.3384, 0.7432, 0.4939], ["O", 0.8937, 0.2952, 0.625], ["Mg", 0.3594, 0.3457, 0.3602], ["O", 0.5401, 0.8992, 0.3136], ["O", 0.8704, 0.8474, 0.7292], ["O", 0.9441, 0.0046, 0.8068], ["In", 0.6811, 0.3753, 0.5078], ["O", 0.55, 0.389, 0.3502], ["Mg", 0.9259, 0.4363, 0.4362], ["In", 0.1866, 0.6531, 0.8677], ["In", 0.7375, 0.5359, 0.378], ["In", 0.8962, 0.7793, 0.2666], ["H", 0.3694, 0.795, 0.2076], ["H", 0.8197, 0.4689, 0.2161], ["H", 0.092, 0.1017, 0.2236], ["H", 0.7556, 0.15, 0.2251], ["H", 0.15, 0.8527, 0.8812], ["H", 0.3572, 0.2911, 0.9189], ["H", 0.7501, 0.3361, 0.8354], ["H", 0.9968, 0.0868, 0.8259]]}, "structure_after_r2scan": {"lattice_angstrom": [[11.424, 0.0, 0.0], [-5.712, 9.894, 0.0], [0.0, 0.0, 26.85]], "sites_fractional": [["W", 0.1511, 0.5617, 0.0615], ["Se", 0.8204, 0.2301, 0.0005], ["Se", 0.8196, 0.2295, 0.1245], ["W", 0.3212, 0.898, 0.0626], ["Se", 0.9838, 0.563, 0.9999], ["Se", 0.9864, 0.5623, 0.1246], ["W", 0.1502, 0.0623, 0.0646], ["Se", 0.8193, 0.7291, 0.0008], ["Se", 0.8198, 0.7293, 0.1257], ["W", 0.32, 0.4003, 0.0629], ["Se", 0.9867, 0.0622, 0.001], ["Se", 0.9832, 0.0624, 0.126], ["W", 0.4876, 0.7293, 0.0616], ["Se", 0.1529, 0.3957, 0.9997], ["Se", 0.1523, 0.3982, 0.1249], ["W", 0.4888, 0.2291, 0.0641], ["Se", 0.1529, 0.8991, 0.0018], ["Se", 0.1542, 0.8954, 0.1251], ["W", 0.6527, 0.5622, 0.0631], ["Se", 0.3192, 0.2289, 0.0033], ["Se", 0.321, 0.2329, 0.1245], ["W", 0.8197, 0.8961, 0.0632], ["Se", 0.4877, 0.5625, 0.9997], ["Se", 0.4873, 0.5653, 0.1253], ["W", 0.6529, 0.062, 0.0622], ["Se", 0.3194, 0.7307, 0.9998], ["Se", 0.3194, 0.7275, 0.1229], ["W", 0.8185, 0.3965, 0.0626], ["Se", 0.4872, 0.0643, 0.0002], ["Se", 0.4889, 0.0618, 0.1253], ["W", 0.9861, 0.7295, 0.063], ["Se", 0.651, 0.395, 0.0009], ["Se", 0.6538, 0.3967, 0.126], ["W", 0.9874, 0.2298, 0.0628], ["Se", 0.6547, 0.8964, 0.9999], ["Se", 0.6519, 0.8954, 0.1249], ["O", 0.1001, 0.7781, 0.7479], ["O", 0.834, 0.3455, 0.5011], ["In", 0.2, 0.039, 0.3461], ["In", 0.336, 0.2586, 0.2342], ["O", 0.4393, 0.3407, 0.7892], ["O", 0.199, 0.9245, 0.4098], ["In", 0.508, 0.0583, 0.27], ["In", 0.2869, 0.5727, 0.6037], ["In", 0.0973, 0.3406, 0.7632], ["In", 0.7091, 0.7086, 0.7895], ["In", 0.0056, 0.2233, 0.6539], ["O", 0.7283, 0.8265, 0.5285], ["O", 0.8053, 0.4204, 0.2424], ["In", 0.7566, 0.6661, 0.566], ["O", 0.1885, 0.6242, 0.3016], ["O", 0.9233, 0.0383, 0.6206], ["O", 0.8791, 0.7049, 0.8128], ["O", 0.9745, 0.3512, 0.2977], ["O", 0.5989, 0.0128, 0.5211], ["Mg", 0.6913, 0.7227, 0.4649], ["O", 0.3951, 0.5918, 0.6743], ["In", 0.0169, 0.7518, 0.4033], ["O", 0.3145, 0.5371, 0.7741], ["In", 0.4476, 0.0399, 0.5525], ["O", 0.5481, 0.0775, 0.4224], ["O", 0.2407, 0.329, 0.474], ["O", 0.0488, 0.0712, 0.4157], ["In", 0.7157, 0.5468, 0.6725], ["Mg", 0.6455, 0.4022, 0.2803], ["In", 0.732, 0.113, 0.4617], ["O", 0.2309, 0.8561, 0.5865], ["O", 0.1967, 0.2973, 0.702], ["In", 0.0299, 0.9036, 0.7799], ["O", 0.1285, 0.9607, 0.6557], ["O", 0.384, 0.5171, 0.5497], ["O", 0.7112, 0.7146, 0.6367], ["O", 0.4622, 0.7765, 0.5979], ["In", 0.9853, 0.5446, 0.287], ["O", 0.5014, 0.6775, 0.4555], ["O", 0.2555, 0.2158, 0.3066], ["O", 0.4826, 0.3275, 0.685], ["O", 0.6209, 0.5732, 0.733], ["In", 0.5203, 0.9968, 0.6794], ["O", 0.0266, 0.7172, 0.2446], ["O", 0.7107, 0.3963, 0.4266], ["O", 0.6509, 0.9278, 0.6888], ["O", 0.7176, 0.7877, 0.2409], ["In", 0.0744, 0.2371, 0.2965], ["O", 0.9534, 0.8369, 0.573], ["O", 0.0605, 0.4933, 0.7375], ["In", 0.217, 0.0934, 0.4602], ["In", 0.9511, 0.582, 0.7719], ["O", 0.7169, 0.9315, 0.4275], ["Mg", 0.338, 0.8047, 0.3114], ["In", 0.7923, 0.9951, 0.7468], ["O", 0.0648, 0.9787, 0.2356], ["O", 0.1254, 0.0869, 0.5284], ["Mg", 0.2655, 0.6289, 0.715], ["O", 0.8667, 0.2477, 0.406], ["In", 0.9727, 0.3451, 0.5506], ["O", 0.3588, 0.8557, 0.2338], ["O", 0.8241, 0.7368, 0.4159], ["O", 0.1422, 0.5424, 0.5425], ["O", 0.3451, 0.1975, 0.4004], ["Mg", 0.5665, 0.755, 0.6519], ["In", 0.9157, 0.8647, 0.6523], ["O", 0.6876, 0.5713, 0.5006], ["O", 0.5384, 0.5921, 0.8381], ["O", 0.4217, 0.571, 0.3421], ["O", 0.2296, 0.0708, 0.7484], ["In", 0.9154, 0.001, 0.5428], ["O", 0.6878, 0.4663, 0.6011], ["Mg", 0.1605, 0.9845, 0.5801], ["O", 0.9369, 0.5619, 0.3666], ["In", 0.5443, 0.2391, 0.3887], ["In", 0.5811, 0.6204, 0.2873], ["In", 0.9472, 0.4752, 0.6679], ["O", 0.7068, 0.0951, 0.2483], ["O", 0.9235, 0.167, 0.5036], ["In", 0.8668, 0.93, 0.3787], ["In", 0.3089, 0.9342, 0.7711], ["In", 0.2662, 0.3004, 0.5506], ["O", 0.3924, 0.1147, 0.2231], ["O", 0.1575, 0.2798, 0.825], ["O", 0.1955, 0.9756, 0.8358], ["O", 0.7598, 0.6013, 0.2992], ["O", 0.9205, 0.1942, 0.7263], ["In", 0.154, 0.7297, 0.5245], ["In", 0.4542, 0.7216, 0.8222], ["O", 0.9992, 0.8741, 0.3386], ["O", 0.5035, 0.2442, 0.5353], ["O", 0.292, 0.9781, 0.4995], ["In", 0.5822, 0.4439, 0.8642], ["In", 0.0565, 0.2581, 0.4318], ["O", 0.9356, 0.6575, 0.6613], ["O", 0.6889, 0.7919, 0.3383], ["In", 0.5329, 0.8065, 0.5258], ["O", 0.1554, 0.6039, 0.6505], ["O", 0.3303, 0.8043, 0.8189], ["In", 0.7992, 0.2038, 0.3304], ["In", 0.2032, 0.9117, 0.2353], ["O", 0.0964, 0.7683, 0.9011], ["O", 0.6449, 0.8493, 0.7947], ["Mg", 0.7065, 0.9286, 0.2808], ["In", 0.5388, 0.7861, 0.3828], ["In", 0.2658, 0.1761, 0.8192], ["Mg", 0.9072, 0.6386, 0.8795], ["O", 0.3059, 0.9612, 0.3082], ["In", 0.2196, 0.5403, 0.3627], ["O", 0.5016, 0.1076, 0.6253], ["O", 0.9826, 0.5345, 0.8431], ["In", 0.5793, 0.2974, 0.7503], ["O", 0.7839, 0.4399, 0.7234], ["O", 0.5057, 0.0916, 0.7459], ["In", 0.4105, 0.4573, 0.7247], ["In", 0.1581, 0.7911, 0.6613], ["O", 0.6311, 0.2307, 0.3181], ["O", 0.374, 0.3202, 0.8848], ["O", 0.5104, 0.4378, 0.245], ["In", 0.363, 0.9055, 0.4376], ["O", 0.881, 0.0709, 0.3191], ["Mg", 0.5159, 0.2865, 0.6097], ["O", 0.1237, 0.4789, 0.4343], ["In", 0.2679, 0.1621, 0.6794], ["O", 0.3129, 0.5983, 0.8794], ["O", 0.1362, 0.229, 0.2216], ["In", 0.2959, 0.5454, 0.4823], ["O", 0.3426, 0.7591, 0.3848], ["O", 0.3087, 0.1933, 0.6037], ["O", 0.6588, 0.335, 0.8245], ["O", 0.7366, 0.5426, 0.9099], ["O", 0.1703, 0.3369, 0.364], ["O", 0.3348, 0.8341, 0.7048], ["O", 0.0127, 0.6518, 0.4689], ["O", 0.1314, 0.3346, 0.5943], ["Mg", 0.3221, 0.4505, 0.8462], ["O", 0.3392, 0.7612, 0.4933], ["O", 0.8918, 0.3112, 0.6243], ["Mg", 0.3606, 0.3642, 0.359], ["O", 0.542, 0.9163, 0.3135], ["O", 0.8668, 0.86, 0.7287], ["O", 0.9378, 0.0158, 0.8072], ["In", 0.6794, 0.3907, 0.5059], ["O", 0.5508, 0.4072, 0.3488], ["Mg", 0.9264, 0.4541, 0.4352], ["In", 0.1798, 0.6627, 0.8671], ["In", 0.7391, 0.5538, 0.3763], ["In", 0.9003, 0.797, 0.2649], ["H", 0.3688, 0.8039, 0.2075], ["H", 0.8217, 0.4794, 0.2142], ["H", 0.0946, 0.1257, 0.2215], ["H", 0.7611, 0.1678, 0.2256], ["H", 0.1395, 0.8578, 0.8844], ["H", 0.3499, 0.2901, 0.919], ["H", 0.7464, 0.3514, 0.8355], ["H", 0.9913, 0.0996, 0.8254]]}, "definitions": "The barrier for holes is the channel's valence edge less the insulator's, and that for electrons is the insulator's conduction edge less the channel's. By our own rule, the glass's valence edge passes over one filled level for every 20 anions, which in oxides usually puts it 0.2 to 0.7 eV under the highest, and with nitrogen can put it further. Its conduction edge passes over up to as many empty levels that are spread over fewer than ten atoms.", "run_times": ["r²SCAN and HSE06 on the channel in our DFT code, 2 runs (3 to 12 atoms): 24 to 45 s each on 16 vCPUs (AMD EPYC, Intel Xeon).", "melt, quench and vibrations of the glass with PET-MAD, 6 runs (120 atoms): 2,416 to 3,695 s each on 4 vCPUs (AMD EPYC).", "r²SCAN relaxation of the glass in our DFT code, 6 runs (120 atoms): 203 to 522 s each on 16 vCPUs (AMD EPYC).", "levels of the glass in our DFT code, once with HSE06 and twice with dielectric-dependent PBE0, 6 runs (120 atoms): 329 to 524 s each on 16 vCPUs (AMD EPYC).", "melt and quench of the film with PET-MAD, 16 runs (156 atoms): 2,394 to 3,899 s each on 4 vCPUs (AMD EPYC).", "relaxation of the sheet on the film with PET-MAD and D3, 16 runs (192 atoms): 492 to 819 s each on 4 vCPUs (AMD EPYC).", "r²SCAN+rVV10 relaxation of the stack in our DFT code, 16 runs (192 atoms): 117 to 301 s each on 16 vCPUs (AMD EPYC, Intel Xeon)."]}